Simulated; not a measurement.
{"formula": "MgZnSe2", "space_group": "Pnma", "property": "orbital make-up of the electronic states", "method": {"name": "r²SCAN+rVV10, with Löwdin's projections of the states", "program": "our DFT code", "known_error": "In our tests on 61 crystals, our DFT code and VASP agreed within 0.05 eV on a centre and 1 point on a share nine times in ten, but another choice of orbitals often changes a share by 10 to 60% of itself, and typically moves a centre by 0.1 eV, or by 0.3 for an early metal's d and 0.7 for a metal's p."}, "notes": ["Our DFT code projects the states on free atoms' orbitals, made orthogonal by Löwdin's method, and our own script averages over energy, so counts and shares are approximate.", "A shell's centre is the mean energy of the middle 80% of its filled states, over all its element's atoms, and its marks are the means around their 10% and 90% points. Its count includes its share of the bonds, so a formally empty shell has one too.", "In our tests against measurement (in arXiv:1505.05245 and arXiv:2007.11150), r²SCAN put the d states of Zn and Cd 1.6 to 3.2 eV too high.", "Energies are from the valence-band top, and states are counted down to −17 eV. A shell may have gaps between its marks, so its centre is a mean and needn't be a level. Weight in a distant band can pull a mark far out, and the centre too.", "The shares of the highest filled and the lowest empty state are means over any states that are degenerate with them. Those within 0.3 eV can differ, since a flatter band nearby can outweigh that state.", "These states are calculated without spin–orbit coupling, which would split Se 4p.", "The remaining notes are on the crystal's structure and ground state.", "The gap in r²SCAN+rVV10 is typically 20 to 30% too narrow, by our tests."], "caution": "Some of these results are doubtful; see the notes after them.", "values": {"filled_shells": {"Zn 3d": {"electrons_per_atom": 10.0, "centre_eV": -6.02, "lower_mark_eV": -6.2, "upper_mark_eV": -5.6}, "Se 4p": {"electrons_per_atom": 5.3, "centre_eV": -1.8, "lower_mark_eV": -4.2, "upper_mark_eV": -0.5}}, "shares_within_0.3_eV_of_the_valence_band_top_percent": {"Se 4p": 94, "Zn 3d": 4, "the rest": 2}, "shares_within_0.3_eV_of_the_conduction_band_bottom_percent": {"Se 4p": 7, "the rest": 93}, "shares_of_the_highest_filled_state_percent": {"Se 4p": 94, "Zn 3d": 4, "the rest": 1}, "shares_of_the_lowest_empty_state_percent": {"Se 4p": 2, "the rest": 98}}, "structure": {"cell": {"a": 10.282, "b": 4.124, "c": 10.606}, "sites": [["Mg", "4c", 0.0415, 0.25, 0.1271], ["Zn", "4c", 0.116, 0.25, 0.5494], ["Se", "4c", 0.3486, 0.25, 0.535], ["Se", "4c", 0.475, 0.25, 0.1433]], "relaxed_in": "r²SCAN+rVV10", "starting_structure": "a calculated one from the Alexandria database"}, "ground_state": {"method": "r²SCAN+rVV10", "program": "our DFT code", "energy_above_hull_meV_per_atom": 148, "magnetic_order": "none"}, "notes_on_the_results": {"notes": ["The rest of the states lies in shells that aren't named, such as most elements' outer s, or in no orbital, as between the atoms. At the conduction-band bottom it is so large that the named shells are a poor description. Most metals' empty p shells aren't projected on, so their neighbours' counts and shares take in part of that weight.", "The remaining notes are on the crystal's structure and ground state.", "Another structure of this formula, one from Alexandria in space group Pna2_1, lies 124 meV per atom below the crystal."]}, "run_times": {"this_property": ["Our DFT code, r²SCAN+rVV10 single point with density of states (16 atoms, 54 k-points, 504-point k-mesh for the density of states): 39 s on 16 vCPUs (AMD EPYC)."]}}